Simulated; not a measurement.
{"formula": "MgNiSb", "space_group": "F-43m", "property": "optical response and colour of a metal", "method": {"name": "r²SCAN", "program": "dft", "known_error": "In our tests on 21 metals, its reflectance near 633 nm missed the measured one by 4 percentage points in the median, but by 19 to 28 in copper, TiN and AuAl₂, and in an earlier test by 38 in VN."}, "notes": ["The spectrum is that of independent particles, without local fields or spin–orbit coupling. The free electrons' damping isn't calculated, but taken as 0.1 eV. The transitions between bands are smeared by 0.1 eV, and their lifetimes, which would smooth peaks and dips, are left out.", "A reflectance is a flat surface's at normal incidence, and the colour is that of its mirror reflection in daylight. They and ε are means over polarisations. The film is free-standing and has that mean ε, and the sunlight is AM1.5G. The sphere is far smaller than the wavelength, and a value for a range is a mean over photon energy. The dip is the lowest clear local minimum from 390 to 750 nm, and its place is only rough.", "The lowest plasmon is taken as the first energy at which ε₁ rises through zero with an ε₂ under 2, or under 5 if that zero is sharp. The strongest peak of energy loss can lie far higher."], "structure": {"cell": {"a": 6.033}, "sites": [["Mg", "4a", 0, 0, 0], ["Ni", "4c", 0.25, 0.25, 0.25], ["Sb", "4b", 0.5, 0.5, 0.5]], "relaxed_in": "r²SCAN", "starting_structure": "a calculated one from the Materials Project"}, "values": {"unscreened_plasma_energy_of_free_electrons_eV": 5.88, "lowest_plasmon_eV": 2.11, "interband_onset_eV": null, "width_of_clear_window_above_plasmon_eV": 0.0, "reflectance_percent": {"450 nm": 33, "550 nm": 10, "633 nm": 43, "650 nm": 44}, "permittivity_at_633_nm": {"ε1": -2.1, "ε2": 5.3}, "dip_in_reflectance": {"wavelength_nm": 560, "reflectance_percent": 10}, "interband_ε2": {"0.5 eV": 18, "0.75 eV": 4.6, "1 eV": 2.5, "1.25 eV": 1.8, "1.5 eV": 3.4, "2 eV": 4.1, "3 eV": 10, "5 eV": 8.7}, "plasmonic_quality_−ε1/ε2_at_633_nm": 0.39, "colour_CIELAB": {"L*": 52, "a*": 36, "b*": -20, "C*": 42}, "sunlight_absorbed_by_an_opaque_piece_percent": 45, "daylight_through_a_10_nm_film_percent": 76, "absorption_of_a_small_sphere_in_water_um2_per_um3": {"400 to 700 nm": 14, "700 to 1350 nm": 15}, "mean_interband_ε2_from_800_to_2500_nm": 4.2}, "ground_state": {"method": "r²SCAN", "program": "dft", "energy_above_hull_meV_per_atom": 0, "magnetic_order": "none"}, "notes_on_the_results": {"notes": ["With the transitions between bands, the lowest plasmon lies at 2.11 eV, where the mean ε₁ rises through zero and ε₂, with the free electrons' part, is 2.6. With such a loss a zero counts only if its width is under a fifth of its energy, and this one's is 0.27 eV, which depends on the assumed damping.", "Up to 8 eV, the mean ε₂ of the transitions between bands has local peaks of 6.8 at 1.8 eV, 30 at 3.3 eV and 12 at 5.9 eV. It is already over 1 at 0.3 eV, the lowest energy that is looked at, so no onset is given. It is over 1 at the plasmon, so no clear window, in which it would stay under 1, opens there.", "Between 0.5 and 5 eV, a small sphere of it in water absorbs with its most prominent peak at 2.04 eV, where its cross-section for each volume is 43 μm² per μm³ and ε is −1.3 + 3.8i. The sphere's plasmon needs ε₁ near −3.5 and a small ε₂."]}, "run_times": {"this_property": ["r²SCAN single point with independent-particle optics (3 atoms, 10×10×10 k-mesh, 22 empty bands): 37 s on 4 vCPUs (Intel Xeon)."]}}